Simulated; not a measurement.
{"kind": "the pinning of a ferroelectric domain wall by a point defect", "material": "ZrO₂", "phase": "the polar orthorhombic phase (Pca2₁), with its long axis a, its polar and spacer layers of oxygen stacked along b, and its polar axis c. Its non-polar parent is taken as the cubic fluorite", "condition": "on its own relaxed lattice", "wall": "180° wall on (010), with the tetragonal pattern kept and the polar layers in register", "domains": "B is A under the operation (−a,b,−c) about a cation's site of the cubic fluorite. The tetragonal pattern is the oxygen columns' alternating shift along a.", "route": "As the wall moves, each oxygen stays within its own tetrahedron of cations.", "defect": "Al in place of Zr paired with a vacancy of O, with a charge of +1", "site": "at (0, 0, 0) and (−0.25, −0.25, 0.25) of the non-polar parent's cell. The oxygen's site has 3 cation neighbours in A and 3 in B", "method": "Plane-wave PAW DFT at 0 K, with no applied field and no zero-point energy, in our DFT code, whose builds are named with the runs below. The main method is r²SCAN+rVV10, on whose forces the structures were relaxed. The periodic cell has 264 sites and two walls, and is 56 Å long. Its vectors are held at the clean cell's, midway through a step. The defect repeats every 7.3 Å along the wall, one to 54 Å², and every energy is for that area. A uniform background balances its charge, with no correction. Its images make a charged sheet, whose field can attract a wall that is more polarisable than a domain. One wall was put at 4 places, 5.1 Å apart. At each, the defect began on its own site, wherever the switching had carried that, and its diffusion wasn't searched. Deep in a domain the defect lies 15.9 Å or more from either wall. Each time DFT relaxed it, the learned potential PET-MAD then relaxed 11 shaken copies, and DFT tried the lowest other forms that it found, and those from the wall's other places, if any. PET-MAD also relaxed up to 24 starts each time with one nearby oxygen moved by about 1 Å. DFT tried up to three low forms from those, and any like forms from the other places, short of a hop, which lowered 1 of the 6 structures, by up to 0.05 eV. Switching carries one part of the defect along, and a wall that leaves it behind wasn't calculated. A wall's stated distance leaves out any slide or lean of under a fifth of a step. At its lowest place, the host's moves and any empty site count from a clean cell whose wall lies only about there, which can shift them by 0.1 Å or more. A climbing elastic band joins each place to the next. It began on the clean wall's path, and on another too where PET-MAD found a lower one from other orders of the moving rows. The values in r²SCAN, PBEsol, LDA and HSE06 are single points on the main method's structures, stretched to each one's own lattice, which tend to agree better than separate relaxations would. At this wall the LDA can favour the form halfway through a step, where it usually has no point. So its barriers, which count from a band's ends, can lie far under its highest climbs, as they did by 21 to 69% in three alloys that are rich in Zr. Our DFT code's energies are on a shifted 2×2×1 k-mesh, at a cutoff of 540 eV (510 in HSE06). Its search for lower electronic states was on for each of those points, which were closed shells, without spin.", "numerical_checks": "For 55 cases in AlN, GaN and ZnO, a cell of 1.5 or 2 times the area, with longer columns, changed 54 bindings by 0.012 eV on average (7% of their mean size, and 0.15 eV at most, though some under 0.04 eV rose by half or more), and one by 0.22 eV, or 46% (GaN's N vacancy with a charge of +3, which took another form in the wider cell). But the barrier through the defect, less the clean wall's, fell in 46 of the 47 that have one, on average by about 100% of its mean size, and in nine enough to change its sign. For three defects in PbTiO₃, at 2.25 times the area, those two changes were 27% and 87%. For six at HfO₂'s Pbca wall, at twice the area, they were 7% and 104%, and for a charged vacancy the second changed sign. At another of HfO₂'s (010) walls three bindings fell by 8 to 38%, most for a charged vacancy that had held the wall partway through a step. So barriers, and such bindings, hold only for the cell that is named. Other walls of fluorites, and the niobates, hadn't been compared so. In 16 cases VASP's bindings on the same structures differed by 4% on average. Three times as many shaken copies changed none of 15 defects in AlN, HfO₂ and PbTiO₃ by over 1 meV, but shakes can miss a lower form altogether. Only fluorites can have had such starts, and the method says if they did. ", "series": ["The 180° wall on (010), with the tetragonal pattern kept and the polar layers in register, moving so that each oxygen stays within its own tetrahedron of cations, in ZrO₂, on its own relaxed lattice, with a defect at (0, 0, 0) and (−0.25, −0.25, 0.25) of the non-polar parent's cell, in a supercell of 264 sites, changing the defect", "The 180° wall on (010), with the tetragonal pattern kept and the polar layers in register, moving so that each oxygen stays within its own tetrahedron of cations, with Al in place of a cation paired with a vacancy of O, with a charge of +1, at (0, 0, 0) and (−0.25, −0.25, 0.25) of the non-polar parent's cell, in a supercell of 264 sites, changing the crystal"], "lab_check": "No measured wall energy, barrier or binding energy was found for HfO₂ or ZrO₂, so these values are unchecked. Of the first twelve 180° walls calculated in Hf₀.₅Zr₀.₅O₂, the main method's lowest is the one that is locally Pbca, which is the one that has been imaged (PMC8814215). That is a weak test, since earlier calculations agree. A preprint's line scans find more La at two of HfO₂'s walls than in the domains (arXiv:2603.15041), and our mark, set beforehand, was that La paired with a vacancy binds by over 0.05 eV at more than half of the walls. It does so at four of the six that were calculated, one of them by only 0.07 eV, and the other two give no binding, since the vacancy hops. That too is weak, as it tests only a sign, and our rule for telling a hop was settled after those runs.", "doubts": ["Some of these results are doubtful; see the notes after them."], "frame": "The wall lies in the xy plane, with the domain A above it and B below, and a step moves it upwards, so that B grows. From the non-polar parent, A's cations are shifted against its anions towards +x, and B's towards −x, and at a 90° wall both towards +z as well. A row is a line of atoms along x.", "meanings": "The binding energy is how far the lowest of the wall's places lies below the defect deep in the domain that it prefers. It's about zero or negative for a defect that repels the wall. It's counted from the named site, and another may be far lower even in a domain. The highest climb is the largest rise from any place to a later one as the wall passes, where steps beyond those calculated are taken to have the clean barrier.", "binding_energy_eV": {"r²SCAN+rVV10": 1.015, "r²SCAN": 0.996, "PBEsol": 0.96, "LDA": 0.991, "HSE06": 1.039}, "energy_deep_in_B_less_that_deep_in_A_eV": {"r²SCAN+rVV10": 0.166, "r²SCAN": 0.15, "PBEsol": 0.101, "LDA": 0.11, "HSE06": 0.102}, "clean_wall's_barrier_eV": {"r²SCAN+rVV10": 0.096, "r²SCAN": 0.056, "PBEsol": 0.098, "LDA": 0.174, "HSE06": 0.041}, "barrier_of_the_step_through_the_defect_upwards_and_downwards_eV": {"r²SCAN+rVV10": [0.44, 0.002], "PBEsol": [0.425, 0.001], "LDA": [0.471, 0.013]}, "highest_climb_to_pass_the_defect_upwards_and_downwards_eV": {"r²SCAN+rVV10": [1.277, 1.11], "r²SCAN": [1.203, 1.052], "PBEsol": [1.16, 1.058], "LDA": [1.274, 1.165], "HSE06": [1.182, 1.079]}, "as_the_wall_passes": {"states": ["defect deep in A", "wall 0.7 Å below the pair's middle", "top of band 1", "wall 4.1 Å above the pair's middle", "defect deep in B"], "energies_eV": {"r²SCAN+rVV10": [0.0, -1.015, -0.575, -0.577, 0.166], "r²SCAN": [0.0, -0.996, -0.601, -0.597, 0.15], "PBEsol": [0.0, -0.96, -0.535, -0.536, 0.101], "LDA": [0.0, -0.991, -0.52, -0.533, 0.11], "HSE06": [0.0, -1.039, -0.648, -0.638, 0.102]}}, "in_r²SCAN+rVV10": {"clean_wall_energy_mJ_per_m2": 309, "single_domain": {"lattice_Å": {"a": 5.271, "b": 5.06, "c": 5.083}, "change_of_polarisation_as_the_wall_passes_by_Berry_phases_µC_per_cm2": 107.4}, "deep_in_A": {"Al in place of Zr": {"distances_to_the_nearest_counter_ions_Å": [1.81, 1.87, 1.88, 1.89, 1.97, 3.05, 3.23, 3.53], "Bader_charge": 2.59}, "a vacancy of O": {"distances_of_the_nearest_counter_ions_from_the_empty_site_Å": [2.1, 2.44, 2.45, 3.26]}, "from_the_first_part_to_the_second_Å": [0.58, -0.99, -2.16], "furthest_move_of_a_host_atom": "O, by 0.95 Å"}, "deep_in_B": {"Al in place of Zr": {"distances_to_the_nearest_counter_ions_Å": [1.89, 1.9, 1.94, 2.05, 2.08, 2.12, 3.31, 3.39], "Bader_charge": 2.59}, "a vacancy of O": {"distances_of_the_nearest_counter_ions_from_the_empty_site_Å": [2.28, 2.36, 2.41, 3.14]}, "from_the_first_part_to_the_second_Å": [2.03, -0.59, -1.16], "furthest_move_of_a_host_atom": "O, by 0.41 Å"}, "at_the_lowest_of_the_wall's_places": {"Al in place of Zr": {"distances_to_the_nearest_counter_ions_Å": [1.8, 1.83, 1.84, 1.93, 2.2, 2.84, 2.97, 3.16], "Bader_charge": 2.58}, "a vacancy of O": {"distances_of_the_nearest_counter_ions_from_the_empty_site_Å": [2.25, 2.55, 2.62, 2.65]}, "from_the_first_part_to_the_second_Å": [1.51, -1.29, -1.75], "furthest_move_of_a_host_atom": "O, by 0.41 Å"}}, "from_the_last_filled_level_to_the_first_empty_one_on_the_k-mesh_deep_in_A_deep_in_B_and_at_the_lowest_place_eV": {"about": "The charged sheet bends the bands across this cell, which can narrow these by 1 eV or more, and in a squat cell its images can widen them. So they're neither the crystal's gap nor a lone defect's level.", "r²SCAN+rVV10": [3.76, 3.62, 3.84], "HSE06": [4.8, 4.67, 4.9], "with_the_walls_and_no_defect": {"r²SCAN+rVV10": 4.56, "HSE06": 5.69}}, "structure_in_r²SCAN+rVV10": {"about": "The atoms within 3.9 Å of the first-named part of the defect at the lowest of the wall's places, in Å from it.", "atoms": ["Al 0.000 0.000 0.000", "O -1.074 -1.279 0.664", "O 1.353 0.951 0.774", "O -0.857 0.630 -1.503", "O -1.112 1.215 0.997", "O 1.405 -1.651 0.373", "O 1.698 1.233 -1.913", "O -1.096 -2.034 -1.870", "O 0.907 -0.916 2.881", "Zr -2.381 -0.371 2.050", "Zr -2.251 2.297 -0.373", "Zr 0.170 2.569 2.036", "Zr 0.172 -2.683 1.914", "Zr 2.692 -0.305 1.926", "Zr 2.724 2.364 -0.505", "Zr -2.180 -0.349 -2.939", "Zr 0.224 2.296 -2.969", "Zr -2.359 -2.907 -0.505", "O -3.646 0.971 0.901"]}, "notes_on_the_results": {"doubts": ["At 3 of its places the flat wall was no minimum, and all or part of it moved with no barrier."]}, "run_times": ["r²SCAN+rVV10 relaxation of the unit cell in our DFT code, with starts or steps proposed by the learned potential PET-MAD, and its Berry phases (12 atoms): 42 s on 8 vCPUs (AMD EPYC).", "r²SCAN+rVV10 relaxations and elastic bands of a clean wall in our DFT code, with starts or steps proposed by the learned potential PET-MAD and a rough term for long-range fields (132 atoms): 6,799 s on 16 vCPUs (Intel Xeon).", "r²SCAN+rVV10 single points in our DFT code, with a search for lower electronic states, 3 runs (132 to 264 atoms): 1,105 to 2,686 s each on 16 vCPUs (Intel Xeon, Intel Xeon 6975P-C).", "r²SCAN+rVV10 relaxations and elastic bands of the clean wall in the defect's cell, in our DFT code, with starts or steps proposed by the learned potential PET-MAD (264 atoms): 3,686 s on 32 vCPUs (Intel Xeon).", "r²SCAN+rVV10 relaxations of the defect with the wall at one place, in our DFT code, with starts or steps proposed by the learned potential PET-MAD, 6 runs (263 atoms): 506 to 2,166 s each on 16 vCPUs (Intel Xeon).", "r²SCAN+rVV10 relaxations in our DFT code, where the defect's forms at the wall's places differed, from each other's, 2 runs (263 atoms): 4,691 to 6,477 s each on 16 vCPUs (Intel Xeon).", "a search by the learned potential PET-MAD for forms of the defect with one anion moved far, and r²SCAN+rVV10 relaxations in our DFT code of any low ones, 6 runs (263 atoms): 187 to 1,190 s each on 16 vCPUs (Intel Xeon).", "r²SCAN+rVV10 elastic bands of one step of the wall, in our DFT code, with starts or steps proposed by the learned potential PET-MAD (263 atoms): 6,481 s on 16 vCPUs (Intel Xeon).", "r²SCAN relaxation of the unit cell in our DFT code, with starts or steps proposed by the learned potential PET-MAD, and its Berry phases (12 atoms): 49 s on 8 vCPUs (AMD EPYC).", "r²SCAN single points in our DFT code, with a search for lower electronic states, 2 runs (263 to 264 atoms): 1,530 to 2,445 s each on 16 vCPUs (AMD EPYC, Intel Xeon).", "PBEsol relaxation of the unit cell in our DFT code, with starts or steps proposed by the learned potential PET-MAD, and its Berry phases (12 atoms): 51 s on 8 vCPUs (AMD EPYC).", "PBEsol single points in our DFT code, with a search for lower electronic states, 2 runs (263 to 264 atoms): 545 to 599 s each on 16 vCPUs (Intel Xeon).", "LDA relaxation of the unit cell in our DFT code, with starts or steps proposed by the learned potential PET-MAD, and its Berry phases (12 atoms): 42 s on 8 vCPUs (AMD EPYC).", "LDA single points in our DFT code, with a search for lower electronic states, 2 runs (263 to 264 atoms): 280 to 465 s each on 16 vCPUs (AMD EPYC).", "HSE06 relaxation of the unit cell in our DFT code, with starts or steps proposed by the learned potential PET-MAD (12 atoms): 51 s on 8 vCPUs (AMD EPYC).", "HSE06 single points in our DFT code, with a search for lower electronic states, 2 runs (263 to 264 atoms): 3,848 to 11,315 s each on 32 vCPUs (AMD EPYC, Intel Xeon)."]}